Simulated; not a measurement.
{"material": "amorphous SiO₂/largely crystalline HfO₂ with an oxide layer of 75% Ta and 25% P", "family": "dipole layers between amorphous silica and largely crystalline hafnia", "design": {"dopant": "Ta", "codopant": "P", "share": 25}, "added_cations_1e14_per_cm2": {"P": 1.81, "Ta": 5.44}, "method": "Learned potentials made this structure. NEP89 quenched the two films, and PET-MAD relaxed them, and then, with every mass set to 25 u, melted the middle of the stack at 5000 K, held it at 3200 K for 4.5 ps, cooled it to 1400 K in 9 ps and then to 100 K, and relaxed it. r²SCAN at 500 eV (PAW, Γ point, dipole correction) then relaxed it for up to 12 steps, towards 0.12 eV/Å. Atoms tagged 0 stayed where the potentials put them, and those tagged 2 moved as one body. The undoped stacks' and crystalline oxides' values were calculated beforehand in the DFT code, with the same PAW files. A threshold shift is the vacuum step of a blank, which is the same stack with a layer of HfO₂, less this stack's. In trials with P alone, no chain of bonds joined the silica to the hafnia in 3 of 16 cells. The shift of such a cell is that of two separate faces with the oxide between them, and not of a bonded gate stack.", "check_against_measurements": "This method missed its check: for six elements, differences between mean shifts were 0.32 V off, where 0.25 was allowed and predicting no change gives 0.44. That supports a large change's direction, and not its size. The other quantities are unchecked.", "limits": "There is no silicon channel, gate metal or fixed charge, and the layer was put at the interface by hand. The potentials have no explicit long-range electrostatics. PET-MAD's energies favour large dipoles more than r²SCAN's do, so it probably exaggerates differences between layers. The slab's free faces can set its gap. The melt's height is fixed by an assumed volume for each oxide, which the added thickness mostly repeats.", "note": "This is one small glass. Its step scatters from glass to glass by 0.6 to 1.2 V, depending on the layer, so only the mean of many is a prediction. A state's shares are as the DFT code divides it among the atoms, and another division would give other shares.", "zero_of_the_shifts": "The blank only adds HfO₂ to HfO₂, which should shift nothing, yet its vacuum step lies 0.26 ± 0.05 V from that of the stack with no layer, for an unknown cause. So the zero of these shifts is unsure by about that much, and those from the blank were mostly more negative than the measured ones. This layer's mean shift is negative from the blank and positive from the stack with no layer, so the calculation doesn't show which way it moves a threshold.", "threshold_shift_of_all_cells_V": {"mean": -0.209, "standard_error": 0.077, "cells": 125, "mean_from_the_stack_with_no_layer": 0.042}, "r2SCAN": {"vacuum_step_hafnia_less_silica_eV": -0.099, "slab_gap_eV": 3.058, "highest_filled_state_shares": {"Si": 0.0, "O": 0.96, "Hf": 0.04, "Ta": 0.0, "P": 0.0}, "lowest_empty_state_shares": {"Si": 0.5, "O": 0.5, "Hf": 0.0, "Ta": 0.0, "P": 0.0}, "threshold_shift_V": -1.696, "largest_force_left_eV_per_angstrom": 0.105, "dopants": {"P": {"effective_coordination_number": 3.98, "oxygen_bond_angstrom": 1.538, "share_of_its_oxygens_on_Si": 0.12, "share_of_its_oxygens_on_Hf": 0.25}, "Ta": {"effective_coordination_number": 4.84, "oxygen_bond_angstrom": 1.921, "share_of_its_oxygens_on_Si": 0.12, "share_of_its_oxygens_on_Hf": 0.54}}, "Si_O_Si_bridges": 46, "oxygens_on_one_Si": 4, "O_O_bonds": 0}, "structure_from_the_learned_potentials": {"cell_angstrom": [10.5, 10.5, 30.0], "elements": "Si O O Si O O Si O O O O O O O O O O O Si Si O Si O O O O Si Si O O Si O O Si Si O Si O Si Si O O O O Si Si O O O O O O O Si Si O O O Si Si Si O O Si O O O Si O O O Si O O O O Hf O O O O Hf O O O O Hf O O O O O O Hf O Hf O O Hf O O O O Hf Hf Hf Hf Hf O Hf Hf Hf Hf O Hf Hf Hf O Hf O O O O Hf O Hf O O O O O O O O O O Hf O O Hf O Hf O O O O O O O O O O Ta Ta O Ta O O Ta O O Ta O O P P Ta O O O O O", "tags": "0010011010001101100100001001101110110010011110000110110111001001011101011112112111121122221212222122122211212111212211221112211122121222112221121111111111111111111111111111", "positions_angstrom": [[9.808, 4.388, 6.089], [6.827, 3.411, 7.883], [9.911, 6.995, 12.159], [0.954, 9.727, 6.537], [6.502, 7.398, 5.541], [4.922, 6.74, 9.939], [3.08, 4.536, 9.313], [2.878, 5.903, 8.445], [8.517, 7.276, 9.901], [0.759, 0.532, 5.551], [5.803, 4.938, 6.093], [9.678, 7.114, 7.545], [7.977, 5.377, 11.851], [4.284, 1.915, 11.546], [9.866, 4.404, 7.704], [2.983, 8.286, 9.421], [1.068, 0.954, 13.642], [4.779, 7.23, 7.378], [6.358, 0.833, 6.525], [8.692, 0.392, 11.228], [8.28, 4.0, 5.695], [10.03, 7.358, 5.981], [0.396, 3.266, 5.596], [7.738, 0.859, 7.423], [6.09, 1.989, 9.972], [0.888, 8.255, 5.855], [6.811, 3.658, 6.287], [10.338, 8.545, 12.424], [3.309, 10.055, 11.365], [4.859, 0.7, 7.241], [0.183, 4.493, 9.027], [3.389, 7.41, 11.915], [0.894, 10.065, 16.152], [3.263, 0.778, 7.675], [5.851, 3.334, 9.173], [3.273, 4.951, 10.864], [3.914, 7.117, 8.721], [10.159, 9.804, 7.559], [5.947, 1.713, 11.71], [6.037, 6.415, 6.736], [4.265, 3.652, 8.702], [8.351, 4.527, 14.92], [6.554, 3.139, 12.313], [1.59, 3.825, 9.127], [4.267, 6.183, 11.341], [0.844, 1.93, 6.402], [7.196, 6.24, 7.895], [6.655, 10.052, 5.544], [10.175, 5.834, 5.415], [1.687, 1.82, 11.293], [10.047, 5.174, 10.262], [2.39, 1.992, 6.964], [1.158, 8.712, 11.482], [3.094, 1.091, 10.881], [7.415, 8.677, 5.938], [9.178, 9.475, 11.816], [9.622, 1.57, 11.835], [3.13, 1.013, 9.254], [9.21, 0.554, 8.07], [8.287, 7.394, 8.313], [0.558, 1.933, 12.474], [6.299, 2.237, 5.68], [8.869, 8.301, 5.294], [2.703, 8.608, 11.035], [10.222, 1.77, 7.601], [6.298, 4.558, 10.119], [7.154, 0.574, 11.59], [6.56, 4.615, 11.714], [7.6, 8.695, 7.58], [9.009, 0.397, 9.632], [2.43, 9.941, 7.205], [9.041, 6.256, 11.065], [7.786, 4.048, 19.804], [2.595, 7.811, 20.549], [6.874, 6.658, 16.14], [6.295, 9.014, 24.695], [5.793, 4.134, 19.326], [4.578, 5.838, 18.817], [2.797, 9.016, 24.697], [1.146, 2.478, 15.918], [10.164, 2.682, 20.729], [8.259, 6.096, 20.296], [7.883, 8.92, 15.228], [4.542, 6.611, 22.693], [8.396, 1.498, 18.878], [0.534, 5.08, 15.638], [4.54, 2.613, 24.269], [9.793, 6.575, 24.654], [1.044, 9.336, 22.884], [2.794, 3.762, 24.706], [3.228, 1.297, 16.634], [6.291, 1.32, 24.64], [6.978, 0.245, 20.7], [2.794, 10.451, 23.164], [1.036, 1.365, 22.684], [6.296, 10.451, 23.167], [4.54, 1.36, 22.683], [6.358, 4.068, 17.367], [9.795, 10.455, 23.17], [9.795, 9.018, 24.702], [9.894, 7.401, 16.511], [4.545, 9.334, 22.878], [8.044, 1.364, 22.688], [4.545, 7.867, 24.274], [0.965, 0.989, 20.426], [8.375, 9.894, 19.596], [1.041, 2.613, 24.274], [2.563, 2.922, 17.581], [6.288, 3.762, 24.697], [1.091, 4.204, 20.572], [8.065, 2.227, 20.708], [9.718, 1.637, 17.367], [8.046, 7.867, 24.274], [8.538, 5.904, 18.193], [6.292, 5.202, 23.173], [2.792, 5.202, 23.179], [4.274, 6.715, 20.659], [1.862, 6.913, 17.413], [1.044, 7.869, 24.279], [9.792, 1.322, 24.644], [6.18, 5.654, 20.877], [2.776, 0.173, 21.058], [5.949, 8.949, 17.702], [9.794, 5.205, 23.18], [8.047, 6.613, 22.692], [3.673, 6.24, 17.042], [9.653, 0.104, 21.007], [5.936, 2.663, 20.74], [8.044, 4.087, 22.887], [8.048, 9.336, 22.881], [2.852, 5.225, 21.073], [2.794, 6.574, 24.65], [8.123, 8.019, 19.982], [2.79, 1.32, 24.635], [1.043, 4.088, 22.892], [6.297, 6.571, 24.644], [0.094, 5.696, 17.532], [9.876, 5.272, 21.105], [4.539, 4.084, 22.882], [8.042, 2.616, 24.274], [9.791, 3.764, 24.706], [4.185, 1.581, 20.49], [0.938, 1.714, 18.45], [1.04, 6.616, 22.696], [0.202, 6.922, 19.275], [9.436, 3.808, 17.15], [4.189, 2.915, 18.872], [9.12, 10.083, 17.42], [4.66, 0.2, 19.043], [10.436, 8.782, 14.01], [1.321, 4.412, 18.599], [3.482, 0.022, 14.245], [2.006, 0.77, 15.319], [10.058, 3.604, 14.997], [4.488, 7.426, 15.724], [7.706, 5.075, 16.642], [5.617, 1.049, 13.375], [2.356, 2.586, 20.587], [1.607, 8.121, 19.047], [5.184, 8.428, 19.999], [0.789, 9.734, 19.25], [6.066, 8.479, 15.725], [3.507, 8.619, 18.149], [5.399, 5.603, 12.324], [5.036, 10.448, 14.214], [4.811, 9.219, 18.737], [9.669, 9.018, 15.805], [5.484, 8.997, 13.846], [3.318, 4.426, 16.535], [5.534, 10.449, 15.686], [9.25, 1.884, 15.439], [0.28, 3.366, 13.224]]}, "structure_after_r2SCAN": {"cell_angstrom": [10.5, 10.5, 30.0], "elements": "Si O O Si O O Si O O O O O O O O O O O Si Si O Si O O O O Si Si O O Si O O Si Si O Si O Si Si O O O O Si Si O O O O O O O Si Si O O O Si Si Si O O Si O O O Si O O O Si O O O O Hf O O O O Hf O O O O Hf O O O O O O Hf O Hf O O Hf O O O O Hf Hf Hf Hf Hf O Hf Hf Hf Hf O Hf Hf Hf O Hf O O O O Hf O Hf O O O O O O O O O O Hf O O Hf O Hf O O O O O O O O O O Ta Ta O Ta O O Ta O O Ta O O P P Ta O O O O O", "tags": "0010011010001101100100001001101110110010011110000110110111001001011101011112112111121122221212222122122211212111212211221112211122121222112221121111111111111111111111111111", "positions_angstrom": [[9.808, 4.388, 6.089], [6.827, 3.411, 7.883], [10.007, 6.975, 12.109], [0.954, 9.727, 6.537], [6.502, 7.398, 5.541], [4.899, 6.723, 9.946], [3.069, 4.532, 9.305], [2.878, 5.903, 8.445], [8.531, 7.279, 9.895], [0.759, 0.532, 5.551], [5.803, 4.938, 6.093], [9.678, 7.114, 7.545], [7.93, 5.492, 11.89], [4.372, 1.854, 11.602], [9.866, 4.404, 7.704], [3.019, 8.319, 9.362], [1.484, 0.962, 13.508], [4.779, 7.23, 7.378], [6.358, 0.833, 6.525], [8.807, 0.373, 11.246], [8.28, 4.0, 5.695], [10.03, 7.358, 5.981], [0.396, 3.266, 5.596], [7.738, 0.859, 7.423], [6.12, 2.02, 9.989], [0.888, 8.255, 5.855], [6.811, 3.658, 6.287], [10.435, 8.535, 12.329], [3.362, 10.027, 11.345], [4.859, 0.7, 7.241], [0.136, 4.432, 9.055], [3.325, 7.406, 11.872], [1.29, 10.062, 16.054], [3.263, 0.778, 7.675], [5.858, 3.354, 9.183], [3.256, 4.928, 10.859], [3.914, 7.117, 8.721], [10.159, 9.804, 7.559], [6.048, 1.741, 11.737], [6.037, 6.415, 6.736], [4.265, 3.652, 8.702], [8.774, 4.418, 14.795], [6.599, 3.195, 12.315], [1.576, 3.836, 9.12], [4.224, 6.176, 11.342], [0.844, 1.93, 6.402], [7.196, 6.24, 7.895], [6.655, 10.052, 5.544], [10.175, 5.834, 5.415], [1.797, 1.826, 11.131], [9.959, 5.102, 10.27], [2.39, 1.992, 6.964], [1.139, 8.748, 11.253], [3.208, 1.064, 10.86], [7.415, 8.677, 5.938], [9.191, 9.412, 11.8], [9.821, 1.452, 11.888], [3.255, 0.993, 9.243], [9.21, 0.554, 8.07], [8.287, 7.394, 8.313], [0.786, 1.895, 12.402], [6.299, 2.237, 5.68], [8.869, 8.301, 5.294], [2.711, 8.62, 10.963], [10.222, 1.77, 7.601], [6.312, 4.586, 10.12], [7.283, 0.649, 11.568], [6.552, 4.669, 11.72], [7.6, 8.695, 7.58], [9.072, 0.428, 9.639], [2.43, 9.941, 7.205], [9.046, 6.265, 11.072], [8.336, 3.958, 19.667], [3.137, 7.698, 20.393], [7.323, 6.568, 16.002], [6.869, 8.878, 24.537], [6.332, 4.033, 19.208], [5.096, 5.728, 18.67], [3.371, 8.881, 24.539], [1.599, 2.445, 15.82], [10.721, 2.557, 20.612], [8.821, 5.998, 20.172], [8.318, 8.811, 15.092], [5.116, 6.476, 22.534], [8.935, 1.4, 18.773], [0.961, 5.028, 15.496], [5.114, 2.478, 24.111], [10.368, 6.44, 24.496], [1.618, 9.2, 22.726], [3.368, 3.626, 24.548], [3.698, 1.244, 16.442], [6.865, 1.185, 24.482], [7.476, 0.124, 20.602], [3.368, 10.315, 23.005], [1.61, 1.23, 22.526], [6.87, 10.316, 23.009], [5.114, 1.225, 22.525], [6.851, 3.997, 17.244], [10.369, 10.32, 23.012], [10.369, 8.883, 24.543], [10.407, 7.355, 16.381], [5.119, 9.198, 22.72], [8.618, 1.229, 22.529], [5.12, 7.732, 24.115], [1.521, 0.861, 20.282], [8.864, 9.788, 19.485], [1.615, 2.478, 24.116], [3.094, 2.832, 17.481], [6.863, 3.627, 24.538], [1.647, 4.075, 20.439], [8.623, 2.147, 20.588], [10.237, 1.541, 17.245], [8.621, 7.732, 24.116], [9.051, 5.82, 18.042], [6.866, 5.066, 23.015], [3.366, 5.067, 23.021], [4.817, 6.604, 20.513], [2.38, 6.791, 17.268], [1.618, 7.734, 24.121], [10.366, 1.187, 24.486], [6.726, 5.553, 20.725], [3.349, 0.052, 20.897], [6.473, 8.801, 17.535], [10.368, 5.07, 23.022], [8.621, 6.478, 22.534], [4.193, 6.135, 16.897], [10.202, -0.037, 20.848], [6.494, 2.556, 20.602], [8.619, 3.952, 22.728], [8.622, 9.201, 22.723], [3.421, 5.099, 20.912], [3.368, 6.439, 24.492], [8.634, 7.908, 19.833], [3.364, 1.185, 24.476], [1.617, 3.953, 22.734], [6.871, 6.436, 24.486], [0.607, 5.602, 17.405], [10.445, 5.155, 20.942], [5.113, 3.949, 22.723], [8.616, 2.48, 24.116], [10.365, 3.629, 24.548], [4.766, 1.442, 20.328], [1.454, 1.617, 18.317], [1.614, 6.481, 22.538], [0.71, 6.843, 19.128], [9.916, 3.704, 17.022], [4.748, 2.796, 18.724], [9.555, 9.978, 17.324], [5.203, 0.082, 18.839], [10.783, 8.817, 13.859], [1.82, 4.312, 18.458], [3.824, -0.207, 14.176], [2.414, 0.728, 15.187], [10.477, 3.53, 14.913], [4.95, 7.301, 15.515], [8.183, 5.008, 16.52], [5.816, 1.071, 13.39], [2.914, 2.457, 20.39], [2.146, 8.008, 18.898], [5.717, 8.323, 19.836], [1.365, 9.639, 19.075], [6.507, 8.371, 15.571], [4.042, 8.489, 17.979], [5.353, 5.607, 12.328], [5.374, 10.359, 14.162], [5.341, 9.096, 18.572], [10.084, 8.968, 15.711], [5.934, 8.985, 13.696], [3.802, 4.335, 16.405], [5.894, 10.333, 15.615], [9.735, 1.76, 15.316], [0.567, 3.351, 13.08]]}, "run_times": ["melt and quench of 2 cells with the learned potential PET-MAD, 64 runs (172 atoms): 3,131 to 8,071 s each on 4 vCPUs (AMD EPYC).", "r²SCAN relaxation, 128 runs (172 atoms): 114 to 1,486 s each on 16 vCPUs (AMD EPYC, Intel Xeon).", "HSE06 single point, 4 runs (172 atoms): 612 to 1,026 s each on 16 vCPUs (AMD EPYC, Intel Xeon)."]}